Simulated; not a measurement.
{"material": "amorphous SiO₂/largely crystalline HfO₂ with an oxide layer of 75% P and 25% Pa", "family": "dipole layers between amorphous silica and largely crystalline hafnia", "design": {"dopant": "P", "codopant": "Pa", "share": 25}, "added_cations_1e14_per_cm2": {"P": 5.44, "Pa": 1.81}, "method": "Learned potentials made this structure. NEP89 quenched the two films, and PET-MAD relaxed them, and then, with every mass set to 25 u, melted the middle of the stack at 5000 K, held it at 3200 K for 4.5 ps, cooled it to 1400 K in 9 ps and then to 100 K, and relaxed it. r²SCAN at 500 eV (PAW, Γ point, dipole correction) then relaxed it for up to 12 steps, towards 0.12 eV/Å. Atoms tagged 0 stayed where the potentials put them, and those tagged 2 moved as one body. The undoped stacks' and crystalline oxides' values were calculated beforehand in the DFT code, with the same PAW files. A threshold shift is the vacuum step of a blank, which is the same stack with a layer of HfO₂, less this stack's. In trials with P alone, no chain of bonds joined the silica to the hafnia in 3 of 16 cells. The shift of such a cell is that of two separate faces with the oxide between them, and not of a bonded gate stack.", "check_against_measurements": "This method missed its check: for six elements, differences between mean shifts were 0.32 V off, where 0.25 was allowed and predicting no change gives 0.44. That supports a large change's direction, and not its size. The other quantities are unchecked. No measured shift was compared for P. No measured shift was compared for Pa.", "limits": "There is no silicon channel, gate metal or fixed charge, and the layer was put at the interface by hand. The potentials have no explicit long-range electrostatics. PET-MAD's energies favour large dipoles more than r²SCAN's do, so it probably exaggerates differences between layers. The slab's free faces can set its gap. The melt's height is fixed by an assumed volume for each oxide, which the added thickness mostly repeats.", "note": "This is one small glass. Its step scatters from glass to glass by 0.6 to 1.2 V, depending on the layer, so only the mean of many is a prediction. A state's shares are as the DFT code divides it among the atoms, and another division would give other shares.", "zero_of_the_shifts": "The blank only adds HfO₂ to HfO₂, which should shift nothing, yet its vacuum step lies 0.26 ± 0.05 V from that of the stack with no layer, for an unknown cause. So the zero of these shifts is unsure by about that much, and those from the blank were mostly more negative than the measured ones.", "threshold_shift_of_all_cells_V": {"mean": -0.594, "standard_error": 0.094, "cells": 126, "mean_from_the_stack_with_no_layer": -0.326}, "r2SCAN": {"vacuum_step_hafnia_less_silica_eV": -0.367, "slab_gap_eV": 3.276, "highest_filled_state_shares": {"O": 0.85, "Si": 0.0, "Hf": 0.02, "P": 0.0, "Pa": 0.12}, "lowest_empty_state_shares": {"O": 0.1, "Si": 0.0, "Hf": 0.0, "P": 0.0, "Pa": 0.9}, "threshold_shift_V": -1.002, "largest_force_left_eV_per_angstrom": 0.098, "dopants": {"P": {"effective_coordination_number": 3.88, "oxygen_bond_angstrom": 1.533, "share_of_its_oxygens_on_Si": 0.23, "share_of_its_oxygens_on_Hf": 0.41}, "Pa": {"effective_coordination_number": 5.77, "oxygen_bond_angstrom": 2.185, "share_of_its_oxygens_on_Si": 0.27, "share_of_its_oxygens_on_Hf": 0.18}}, "Si_O_Si_bridges": 44, "oxygens_on_one_Si": 8, "O_O_bonds": 0}, "structure_from_the_learned_potentials": {"cell_angstrom": [10.5, 10.5, 30.0], "elements": "O O Si O O O O Si Si O O Si O O O Si O O Si Si Si O O Si O O O Si O O Si Si O O O O O Si Si O O O Si Si O O Si O O Si O O O O O O O O O Si O Si Si O O O O Si Si O O Si Hf O O O Hf Hf O O O Hf O Hf O Hf Hf O O Hf Hf O O O O Hf O O O O Hf Hf O Hf Hf O O O O O O O O O Hf Hf Hf Hf O O O O O Hf O O Hf O O O O Hf O O O Hf Hf O O O Hf O O O O P P Pa O O O O Pa P P O O O O O O O O P O O O O P O O O", "tags": "1000101110101100011011011111001100111011010100010001010111100101000010001122121211112122222221222112121221121122111212221221111111121222112212211111111111111111111111111111", "positions_angstrom": [[9.807, 3.073, 10.099], [0.514, 7.755, 7.91], [7.578, 5.099, 5.949], [5.448, 2.96, 7.303], [10.148, 0.644, 11.071], [6.96, 9.418, 5.732], [9.071, 7.804, 11.62], [8.945, 3.68, 11.359], [2.534, 0.586, 9.267], [1.35, 4.02, 5.364], [2.72, 10.491, 10.756], [0.034, 3.964, 6.349], [1.283, 1.594, 9.221], [4.109, 10.469, 13.112], [3.249, 5.728, 5.595], [6.077, 6.374, 8.202], [7.47, 6.648, 5.375], [9.905, 6.269, 9.679], [10.257, 1.545, 9.756], [3.808, 7.034, 6.359], [6.19, 3.354, 10.469], [7.512, 4.215, 10.76], [5.039, 7.69, 5.53], [9.374, 0.851, 12.498], [1.142, 6.653, 11.677], [8.179, 10.21, 12.493], [6.853, 1.938, 10.092], [5.522, 6.942, 11.265], [6.71, 7.757, 7.636], [0.316, 5.029, 7.54], [6.569, 0.377, 9.694], [3.975, 0.462, 11.638], [4.504, 6.445, 7.733], [2.979, 3.756, 7.436], [1.807, 8.938, 14.189], [5.24, 0.17, 10.64], [9.58, 5.068, 11.956], [4.164, 3.02, 8.26], [10.021, 6.498, 11.284], [4.252, 7.646, 13.936], [4.05, 3.232, 5.112], [1.999, 5.98, 9.368], [5.555, 2.891, 5.697], [7.87, 8.961, 11.497], [9.461, 0.794, 8.543], [3.743, 1.508, 8.668], [9.966, 0.881, 7.013], [7.664, 9.743, 10.073], [0.534, 10.145, 6.701], [2.902, 4.169, 5.844], [2.411, 9.718, 8.44], [6.099, 6.369, 9.838], [6.595, 4.036, 5.184], [5.386, 3.526, 11.916], [0.008, 2.388, 6.737], [8.854, 2.439, 12.43], [5.769, 6.036, 12.61], [3.872, 7.01, 11.044], [6.4, 8.253, 11.675], [0.559, 6.25, 8.551], [9.084, 4.483, 5.783], [5.427, 6.599, 14.116], [1.488, 8.949, 7.354], [4.899, 3.761, 9.533], [8.576, 0.774, 6.203], [6.12, 1.372, 5.522], [6.996, 5.216, 7.484], [7.029, 0.372, 6.458], [2.506, 6.131, 10.917], [2.605, 8.134, 6.468], [6.599, 0.377, 8.082], [6.583, 7.89, 6.011], [1.755, 2.247, 19.296], [2.956, 8.965, 21.329], [6.45, 5.566, 24.88], [1.53, 0.318, 23.074], [4.389, 3.657, 20.71], [2.642, 9.065, 23.356], [0.132, 1.901, 20.638], [9.307, 3.816, 22.876], [2.92, 4.012, 19.424], [1.503, 5.552, 19.727], [8.134, 9.021, 21.205], [9.548, 3.739, 20.741], [4.007, 2.068, 24.844], [1.126, 9.096, 18.564], [0.055, 0.314, 24.461], [4.06, 0.318, 22.88], [9.256, 2.067, 24.835], [2.644, 2.067, 23.365], [7.891, 5.565, 23.352], [9.254, 5.57, 24.831], [6.451, 9.061, 24.88], [10.356, 8.497, 17.032], [1.198, 2.066, 24.888], [5.306, 0.312, 24.465], [4.058, 3.815, 22.881], [2.063, 9.636, 16.738], [8.736, 2.14, 18.047], [6.777, 3.813, 23.073], [4.215, 7.38, 20.868], [5.305, 7.313, 24.458], [0.098, 5.569, 21.13], [5.305, 3.814, 24.466], [7.893, 2.065, 23.358], [0.45, 3.944, 19.24], [5.364, 5.616, 21.06], [1.528, 3.816, 23.075], [8.146, 4.072, 19.327], [5.4, 9.08, 20.657], [9.305, 7.314, 22.869], [6.778, 0.314, 23.071], [2.814, 5.842, 21.222], [8.019, 7.271, 19.345], [6.982, 2.28, 19.184], [0.053, 3.815, 24.464], [6.844, 8.954, 19.179], [2.641, 5.567, 23.358], [1.197, 5.568, 24.882], [9.309, 0.319, 22.873], [3.754, 3.54, 13.759], [4.056, 7.313, 22.874], [6.45, 2.062, 24.884], [3.91, 0.2, 20.707], [7.58, 0.249, 19.39], [0.076, 9.171, 20.546], [9.295, 0.275, 20.673], [8.111, 2.136, 21.135], [4.873, 9.369, 18.192], [5.711, 3.949, 19.185], [5.948, 9.516, 15.242], [0.052, 7.315, 24.456], [8.11, 5.592, 21.299], [1.524, 7.316, 23.064], [4.008, 9.063, 24.831], [7.891, 9.064, 23.35], [6.876, 5.572, 19.722], [2.288, 0.165, 19.47], [6.775, 7.315, 23.063], [1.199, 9.062, 24.88], [9.543, 7.397, 20.742], [9.257, 9.066, 24.826], [4.006, 5.568, 24.836], [2.929, 2.07, 21.19], [9.531, 0.696, 16.216], [4.97, 3.784, 14.888], [4.329, 7.947, 18.015], [3.672, 9.415, 15.038], [3.062, 7.707, 18.938], [3.005, 4.604, 11.599], [3.433, 2.12, 11.699], [0.736, 1.967, 17.523], [0.07, 9.478, 15.284], [4.469, 1.912, 16.963], [3.881, 3.48, 12.213], [3.485, 1.938, 18.085], [5.896, 1.781, 17.468], [7.213, 8.513, 17.135], [8.4, 8.832, 14.924], [10.089, 0.123, 18.617], [4.906, 5.315, 14.993], [5.332, 1.77, 20.438], [4.108, 0.983, 15.834], [9.869, 1.287, 17.558], [5.376, 7.06, 18.843], [4.075, 7.536, 16.609], [6.211, 3.13, 14.527], [10.363, 0.484, 13.69], [7.078, 8.565, 15.617], [0.513, 7.173, 19.162], [6.667, 7.139, 15.022], [4.3, 3.379, 16.242]]}, "structure_after_r2SCAN": {"cell_angstrom": [10.5, 10.5, 30.0], "elements": "O O Si O O O O Si Si O O Si O O O Si O O Si Si Si O O Si O O O Si O O Si Si O O O O O Si Si O O O Si Si O O Si O O Si O O O O O O O O O Si O Si Si O O O O Si Si O O Si Hf O O O Hf Hf O O O Hf O Hf O Hf Hf O O Hf Hf O O O O Hf O O O O Hf Hf O Hf Hf O O O O O O O O O Hf Hf Hf Hf O O O O O Hf O O Hf O O O O Hf O O O Hf Hf O O O Hf O O O O P P Pa O O O O Pa P P O O O O O O O O P O O O O P O O O", "tags": "1000101110101100011011011111001100111011010100010001010111100101000010001122121211112122222221222112121221121122111212221221111111121222112212211111111111111111111111111111", "positions_angstrom": [[9.778, 3.072, 10.083], [0.514, 7.755, 7.91], [7.578, 5.099, 5.949], [5.448, 2.96, 7.303], [10.103, 0.657, 11.095], [6.96, 9.418, 5.732], [9.036, 7.792, 11.591], [8.908, 3.685, 11.335], [2.528, 0.588, 9.267], [1.35, 4.02, 5.364], [2.697, 10.475, 10.747], [0.034, 3.964, 6.349], [1.271, 1.588, 9.244], [4.002, 10.504, 13.117], [3.249, 5.728, 5.595], [6.077, 6.374, 8.202], [7.47, 6.648, 5.375], [9.89, 6.263, 9.662], [10.24, 1.54, 9.77], [3.808, 7.034, 6.359], [6.168, 3.347, 10.475], [7.482, 4.226, 10.729], [5.039, 7.69, 5.53], [9.292, 0.876, 12.506], [1.117, 6.645, 11.642], [8.12, 10.214, 12.467], [6.826, 1.928, 10.103], [5.482, 6.949, 11.258], [6.71, 7.757, 7.636], [0.316, 5.029, 7.54], [6.544, 0.369, 9.699], [3.938, 0.465, 11.633], [4.504, 6.445, 7.733], [2.979, 3.756, 7.436], [1.657, 9.024, 14.256], [5.212, 0.158, 10.642], [9.551, 5.064, 11.936], [4.164, 3.02, 8.26], [9.994, 6.49, 11.266], [4.108, 7.681, 13.917], [4.05, 3.232, 5.112], [1.996, 5.992, 9.34], [5.555, 2.891, 5.697], [7.841, 8.953, 11.483], [9.461, 0.794, 8.543], [3.743, 1.508, 8.668], [9.966, 0.881, 7.013], [7.638, 9.725, 10.053], [0.534, 10.145, 6.701], [2.902, 4.169, 5.844], [2.411, 9.718, 8.44], [6.076, 6.37, 9.836], [6.595, 4.036, 5.184], [5.354, 3.53, 11.914], [0.008, 2.388, 6.737], [8.761, 2.453, 12.396], [5.678, 6.058, 12.615], [3.839, 7.031, 11.011], [6.373, 8.248, 11.664], [0.559, 6.25, 8.551], [9.084, 4.483, 5.783], [5.284, 6.643, 14.107], [1.488, 8.949, 7.354], [4.894, 3.764, 9.526], [8.576, 0.774, 6.203], [6.12, 1.372, 5.522], [6.996, 5.216, 7.484], [7.029, 0.372, 6.458], [2.486, 6.141, 10.889], [2.605, 8.134, 6.468], [6.599, 0.377, 8.082], [6.583, 7.89, 6.011], [1.275, 2.498, 19.288], [2.487, 9.205, 21.32], [5.959, 5.823, 24.878], [1.04, 0.575, 23.072], [3.918, 3.899, 20.705], [2.151, 9.322, 23.354], [-0.346, 2.156, 20.656], [8.817, 4.073, 22.874], [2.451, 4.248, 19.422], [1.016, 5.783, 19.749], [7.657, 9.271, 21.209], [9.064, 3.99, 20.748], [3.517, 2.325, 24.843], [0.687, 9.334, 18.638], [-0.435, 0.572, 24.46], [3.57, 0.576, 22.878], [8.766, 2.325, 24.834], [2.154, 2.325, 23.363], [7.401, 5.822, 23.351], [8.764, 5.828, 24.83], [5.961, 9.318, 24.879], [9.9, 8.762, 17.152], [0.708, 2.323, 24.886], [4.816, 0.569, 24.463], [3.568, 4.072, 22.879], [1.588, 9.849, 16.728], [8.232, 2.327, 17.936], [6.286, 4.07, 23.072], [3.743, 7.626, 20.862], [4.814, 7.57, 24.457], [-0.378, 5.814, 21.15], [4.815, 4.071, 24.464], [7.403, 2.322, 23.356], [-0.032, 4.188, 19.26], [4.895, 5.856, 21.038], [1.037, 4.073, 23.073], [7.689, 4.291, 19.302], [4.886, 9.343, 20.495], [8.815, 7.572, 22.867], [6.287, 0.571, 23.069], [2.342, 6.103, 21.215], [7.544, 7.509, 19.363], [6.525, 2.499, 19.167], [-0.438, 4.073, 24.462], [6.398, 9.186, 19.085], [2.151, 5.824, 23.357], [0.707, 5.825, 24.88], [8.819, 0.576, 22.872], [3.623, 3.593, 13.685], [3.565, 7.57, 22.873], [5.96, 2.319, 24.883], [3.438, 0.464, 20.741], [7.133, 0.467, 19.363], [-0.4, 9.426, 20.56], [8.82, 0.529, 20.678], [7.625, 2.376, 21.116], [4.484, 9.488, 17.934], [5.247, 4.155, 19.181], [5.722, 9.561, 15.142], [-0.438, 7.572, 24.454], [7.631, 5.819, 21.286], [1.034, 7.573, 23.062], [3.517, 9.321, 24.829], [7.401, 9.322, 23.349], [6.408, 5.788, 19.703], [1.845, 0.432, 19.478], [6.285, 7.572, 23.061], [0.709, 9.32, 24.879], [9.059, 7.645, 20.759], [8.766, 9.323, 24.824], [3.516, 5.825, 24.834], [2.453, 2.334, 21.187], [9.219, 0.838, 16.2], [4.774, 3.805, 14.882], [3.891, 8.079, 17.949], [3.474, 9.46, 15.02], [2.637, 7.961, 18.905], [2.981, 4.605, 11.505], [3.402, 2.132, 11.632], [0.25, 2.289, 17.507], [-0.147, 9.622, 15.396], [4.014, 2.027, 16.948], [3.836, 3.492, 12.159], [2.979, 2.163, 18.01], [5.415, 1.877, 17.51], [6.935, 8.655, 17.102], [8.208, 8.936, 14.923], [9.683, 0.422, 18.644], [4.804, 5.337, 14.971], [4.857, 2.002, 20.432], [3.704, 1.046, 15.839], [9.432, 1.521, 17.529], [4.928, 7.227, 18.781], [3.586, 7.595, 16.567], [5.989, 3.069, 14.607], [10.235, 0.574, 13.741], [6.871, 8.658, 15.585], [0.07, 7.427, 19.217], [6.51, 7.198, 15.031], [3.954, 3.465, 16.161]]}, "run_times": ["melt and quench of 2 cells with the learned potential PET-MAD, 64 runs (172 atoms): 2,131 to 17,304 s each on 4 vCPUs (AMD EPYC, Intel Xeon).", "r²SCAN relaxation, 128 runs (172 atoms): 285 to 2,963 s each on 16 vCPUs (AMD EPYC, Intel Xeon).", "HSE06 single point, 4 runs (172 atoms): 396 to 627 s each on 16 vCPUs (AMD EPYC)."]}